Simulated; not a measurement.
{"formula": "Ba5LaIn6", "space_group": "Immm", "property": "plasma frequency and Fermi velocity", "method": {"name": "r²SCAN", "program": "The DFT code and BoltzTraP2 26.3.1", "known_error": "In our tests on 28 metals, its plasma frequencies missed the measured ones by 13% in the median and were mostly too high, most of all in the magnets Fe and FeSn, at 1.7 and 2.6 times the measured."}, "notes": ["BoltzTraP2 interpolated the bands from 4232 irreducible k-points. The sums over the Fermi surface are at 300 K, without spin–orbit coupling. The plasma frequency is Drude's, unscreened. All electrons are taken to have one mean free path λ, which isn't calculated. Correlations that make electrons heavier are left out."], "structure": {"cell": {"a": 6.038, "b": 8.145, "c": 18.151}, "sites": [["Ba", "2a", 0, 0, 0], ["Ba", "4i", 0, 0, 0.3119], ["Ba", "4j", 0.5, 0, 0.1555], ["La", "2d", 0.5, 0, 0.5], ["In", "4h", 0, 0.2004, 0.5], ["In", "8l", 0, 0.2891, 0.1565]], "relaxed_in": "r²SCAN", "starting_structure": "a calculated one from the Alexandria database"}, "values": {"plasma_frequency_eV": 2.78, "rms_fermi_velocity_1e5_m_per_s": 4.25, "resistivity_times_mean_free_path_1e-16_ohm_m2": 30.3, "lowest_plasma_frequency_eV": 2.24, "highest_plasma_frequency_eV": 3.07, "resistivity_times_mean_free_path_along_best_axis_1e-16_ohm_m2": 25.2, "resistivity_times_mean_free_path_along_worst_axis_1e-16_ohm_m2": 47.8}, "ground_state": {"method": "r²SCAN", "program": "dft", "energy_above_hull_meV_per_atom": 43, "magnetic_order": "none"}, "notes_on_the_results": {"notes": ["The plasma frequency is 3.07 eV along c, 2.97 along a and 2.24 along b, with a root mean square of 2.78. On their own k-mesh, these sums have 0.61 states per eV and atom at the Fermi level.", "The resistivity times λ is 25.2 × 10⁻¹⁶ Ω m² along a, 26.1 along c and 47.8 along b, with a harmonic mean of 30.3."]}, "run_times": {"this_property": ["r²SCAN single point with band energies, 12 runs (12 atoms, 120 k-points): from 14 s (bands at 40 k-points) to 2.4 min (bands at 2,116 k-points) on 16 vCPUs (AMD EPYC), summing to 11 min.", "BoltzTraP2, band interpolation and Boltzmann transport, 5 runs (12 atoms, 7 bands): from 3 s (40 irreducible k-points) to 17 s (1,513 irreducible k-points) on 4 vCPUs (AMD EPYC), summing to 33 s.", "BoltzTraP2, band interpolation and Boltzmann transport (12 atoms, 7 bands, 4,232 irreducible k-points): 49 s on 32 vCPUs (AMD EPYC).", "Together these used 3.4 vCPU-hours."]}}